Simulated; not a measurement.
{"formula": "LaLuCu2O2S2", "space_group": "P4mm", "property": "band gap", "method": {"name": "HSE06, without phonons or spin–orbit coupling, but for the values that name the coupling", "program": "dft", "known_error": "In our tests on 80 compounds of Cu or Ag, HSE06 missed the measured gap by 0.35 eV on average, and was usually too narrow."}, "notes": ["The remaining notes are on the crystal's structure and ground state.", "r²SCAN binds monovalent Cu in oxides too weakly against divalent Cu and the metal, by about 0.1 eV for each Cu atom in our test against measurement. So it makes Cu₂O unstable against CuO and Cu, though the real one is stable."], "values": {"band_gap_eV": 2.43, "gap_type": "direct", "valence_top_at": "Γ", "conduction_bottom_at": "Γ", "least_direct_gap_eV": 2.43, "band_gap_with_spin_orbit_eV": 2.43}, "structure": {"cell": {"a": 3.868, "c": 8.406}, "sites": [["La", "1a", 0, 0, 0], ["Lu", "1b", 0.5, 0.5, 0.2824], ["Cu", "2c", 0.5, 0, 0.6357], ["O", "2c", 0.5, 0, 0.1605], ["S", "1a", 0, 0, 0.4751], ["S", "1b", 0.5, 0.5, 0.8109]], "relaxed_in": "r²SCAN", "starting_structure": "a calculated one from the Open Quantum Materials Database"}, "ground_state": {"method": "r²SCAN", "program": "dft", "energy_above_hull_meV_per_atom": 50, "band_gap_eV": 1.7, "magnetic_order": "none"}, "notes_on_the_results": {"notes": ["Spin–orbit coupling doesn't change the gap in r²SCAN on this structure, and so is taken not to change HSE06's."]}, "run_times": {"this_property": ["HSE06 single point with band energies (8 atoms, 72 k-points, bands at 2 k-points): 22 s on 16 vCPUs (Intel Xeon).", "r²SCAN+SOC single point with band energies (8 atoms, 72 k-points, with a search for the band edges over many further k-points): 20 s on 16 vCPUs (Intel Xeon).", "Together these used 11 vCPU-minutes.", "Of these, the runs added for a study of the band edges with spin–orbit coupling (methods run: r²SCAN+SOC) used 5.3 vCPU-minutes.", "A calculation may also rest on runs that weren't added for it."]}}